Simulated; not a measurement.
{"formula": "HfZr2Ni4Sb4", "space_group": "I-42m", "property": "Seebeck coefficient against doping and temperature", "of": {"carriers": "electrons"}, "method": {"name": "Boltzmann equation at a constant relaxation time, on r²SCAN's bands with spin–orbit coupling", "program": "The DFT code and BoltzTraP2 26.3.1", "known_error": "In our tests on 18 doped crystals with gaps under 1 eV in r²SCAN, it missed 76 measured coefficients by 24 μV/K in the median, and nine in ten by under 100."}, "notes": ["BoltzTraP2 interpolated the bands from 270 k-points that symmetry leaves distinct, and misses further points near the edges by about 2 meV.", "In an intermetallic compound of a transition metal, HSE06 can make the gap far too wide.", "Each mass is that of one parabolic band with as many electrons and the same conductivity or Seebeck coefficient. Those are of the electrons alone, and count the undoped crystal's own among them.", "The values without an axis are for grains of all orientations side by side.", "While one sign of carrier conducts, the coefficient depends on how the relaxation time changes with energy, and not on its length. The second set of values has scattering in proportion to the density of states, which in doped crystals missed measurements by more, nearly always falling short, and sometimes had the wrong sign.", "Doping only moves the Fermi level in the static crystal's bands, which is crude at 10²¹ per cm³. Phonon drag and polarons are left out, and whether the crystal can be so doped or so heated isn't calculated."], "caution": "Some of these results are doubtful; see the notes after them.", "structure": {"cell": {"a": 6.059, "c": 11.991}, "sites": [["Hf", "2a", 0, 0, 0], ["Zr", "4d", 0, 0.5, 0.25], ["Ni", "8i", 0.239, 0.239, 0.1283], ["Sb", "4c", 0, 0.5, 0], ["Sb", "4e", 0, 0, 0.2624]], "relaxed_in": "r²SCAN", "starting_structure": "a calculated one from the Open Quantum Materials Database"}, "values": {"net_doping_per_cm3": [1e+18, 1e+19, 1e+20, 1e+21], "seebeck_coefficient_microvolt_per_K": {"300 K": [-573, -376, -192, -57], "600 K": [-630, -470, -276, -107], "900 K": [-206, -426, -326, -146]}, "seebeck_coefficient_with_scattering_by_density_of_states_microvolt_per_K": {"300 K": [-506, -312, -142, -35], "600 K": [-594, -413, -224, -67], "900 K": [-361, -421, -270, -95]}, "seebeck_coefficient_by_axis_microvolt_per_K": {"a": {"300 K": [-595, -399, -212, -64], "600 K": [-622, -490, -295, -118], "900 K": [-95, -401, -344, -160]}, "c": {"300 K": [-558, -362, -178, -50], "600 K": [-636, -453, -259, -94], "900 K": [-370, -454, -307, -128]}}, "conductivity_over_relaxation_time_1e18_per_ohm_m_s": {"300 K": [0.031, 0.31, 3.2, 34], "600 K": [0.034, 0.32, 3.3, 33], "900 K": [0.22, 0.4, 3.3, 32]}, "conductivity_over_relaxation_time_by_axis_1e18_per_ohm_m_s": {"a": {"300 K": [0.018, 0.18, 2.0, 27], "600 K": [0.024, 0.23, 2.3, 27], "900 K": [0.2, 0.32, 2.5, 27]}, "c": {"300 K": [0.056, 0.56, 5.5, 47], "600 K": [0.054, 0.52, 5.1, 45], "900 K": [0.27, 0.57, 4.7, 42]}}, "undoped_seebeck_coefficient_microvolt_per_K": {"600 K": -93, "900 K": -150}, "undoped_seebeck_coefficient_with_scattering_by_density_of_states_microvolt_per_K": {"600 K": -377, "900 K": -334}, "undoped_seebeck_coefficient_by_axis_microvolt_per_K": {"a": {"600 K": 138, "900 K": -31}, "c": {"600 K": -474, "900 K": -337}}, "undoped_conductivity_over_relaxation_time_1e18_per_ohm_m_s": {"600 K": 0.0099, "900 K": 0.21}, "undoped_conductivity_over_relaxation_time_by_axis_1e18_per_ohm_m_s": {"a": {"600 K": 0.0093, "900 K": 0.19}, "c": {"600 K": 0.011, "900 K": 0.25}}, "undoped_carriers_of_each_sign_per_cm3": {"600 K": 1.7e+17, "900 K": 4.2e+18}, "fermi_level_above_the_conduction_band_bottom_eV": {"300 K": [-0.1, -0.04, 0.03, 0.2], "600 K": [-0.26, -0.14, -0.01, 0.19], "900 K": [-0.32, -0.25, -0.08, 0.16]}, "conductivity_mass_in_electron_masses": {"300 K": [0.91, 0.91, 0.89, 0.83], "600 K": [0.87, 0.87, 0.86, 0.85], "900 K": [0.87, 0.87, 0.87, 0.88]}, "seebeck_mass_in_electron_masses": {"300 K": [1.8, 1.9, 1.9, 1.9], "600 K": [1.9, 1.9, 1.9, 2.0], "900 K": [2.0, 2.0, 2.0, 2.0]}, "highest_power_factor_over_relaxation_time_1e10_W_per_m_K2_s": {"300 K": 14, "600 K": 39, "900 K": 68}, "doping_at_that_power_factor_per_cm3": {"300 K": 3e+20, "600 K": 7e+20, "900 K": 1e+21}, "seebeck_coefficient_at_that_power_factor_microvolt_per_K": {"300 K": -119, "600 K": -131, "900 K": -146}, "gap_of_these_bands_eV": 0.76}, "ground_state": {"method": "r²SCAN", "program": "dft", "energy_above_hull_meV_per_atom": 1, "magnetic_order": "none"}, "notes_on_the_results": {"notes": ["The undoped crystal's own electrons and holes change the coefficient by 10 μV/K or more up to 10¹⁸ per cm³ at 600 K and up to 10¹⁹ at 900 K, and the second set's often at heavier doping and lower temperature too. Those values hang on the gap, and on giving electrons and holes the same relaxation time. HSE06 gives these bands a gap of 0.82 eV.", "The bands have a gap of 0.76 eV, against a gap of 0.77 eV without spin–orbit coupling.", "Within 0.3 eV of their bottom, the conduction bands have minima at the zone-boundary point k = (0, 0, 1) (one valley) and at the zone-boundary point k = (0, 0, 1) (one valley, shared by 2 bands, 0.04 eV higher). Here k is in the reciprocal axes of the conventional cell. Valleys with a barrier of under 15 meV between them count as one.", "The undoped values hang on the gap, and the coefficient above all on the assumption that electrons and holes have the same relaxation time. At 300 K the gap is too wide for the sums to give them.", "The highest power factor is sought among the dopings of 10¹⁷ to 10²¹ per cm³ that give the coefficient the carriers' own sign, and leave the Fermi level within 0.5 eV of the gap. At 900 K it is still rising at one of those limits.", "The remaining notes are on the crystal's structure and ground state.", "Without spin–orbit coupling, a narrow gap in r²SCAN of a compound of Sb, Te, Hg or Tl can be too wide as well as too narrow."]}, "run_times": {"this_property": ["r²SCAN+SOC single point with band energies, 3 runs (11 atoms, 5×5×5 k-mesh): from 19 s (bands at 27 k-points) to 2.6 min (bands at 155 k-points) on 16 vCPUs, summing to 5.6 min.", "BoltzTraP2, band interpolation and Boltzmann transport (11 atoms, 28 bands, 270 irreducible k-points): 10 s on 4 vCPUs (AMD EPYC).", "BoltzTraP2, band interpolation and search for valleys (11 atoms, 28 bands, 270 irreducible k-points): 4 s on 4 vCPUs (AMD EPYC).", "Together these used 90 vCPU-minutes."]}}